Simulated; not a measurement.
{"material": "HfO2 with Ba on 3.12% of the cation sites and compensating vacancies on 1.56% of the O sites, as a (001) film at -3% biaxial strain", "series": ["Fluorite oxides with 1 Ba on cation sites and 1 anion vacancy, in a cell of 32 formula units, as a (001) film at -3% strain: the host changes", "HfO2 with 1 X on cation sites and 1 anion vacancy, in a cell of 32 formula units, as a (001) film at -3% strain: the element X changes", "HfO2 with 1 Ba on cation sites and 1 anion vacancy, in a cell of 32 formula units, as a (001) film: the strain changes"], "method": "Plane-wave PAW DFT in our DFT code, with static nuclei, in a neutral periodic cell of 32 formula units, Hf31BaO63. Structures were searched with the learned potential PET-MAD, which also proposed the steps, and relaxed on r²SCAN+rVV10's forces at the k-point (¼, ¼, ¼). Values in r²SCAN, PBEsol and LDA are each relaxed again in that functional, on its own lattice, and HSE06's are single points on the r²SCAN+rVV10 structures. Energies, gaps and charges are taken on four k-points that include Γ, after a search for lower electronic states, which also tries spin in the main method, and in the others if the gap is narrow. A gap is between the last filled and the first empty level there, a defect's included. The smooth cutoff is centred at 570 eV, or 510 eV in HSE06. The film is a bulk cell with no surfaces, whose plane is held at this strain from the same composition's stress-free polar phase (positive is tensile). It can stretch and shear out of that plane. The polar phase's long axis is a, its polar and spacer layers alternate along b, and its polar axis is c. Space groups are those of the pure oxides. Each phase was tested for a plateau by relaxing its atoms further, towards 0.001 eV/Å, and then its cell if they moved, and any fall of over 0.5 meV per formula unit was kept. The cations are in one fixed quasi-random arrangement. Coordinations are Hoppe's effective ones, with their weighted bond lengths. PET-MAD tried each compensating vacancy or guest anion on each site in turn, separately in each stress-free phase. The search for the tetragonal phase leans against forms in which Hf and Zr lose their eighth bond, and of two searches for a sevenfold phase, one that keeps it whole is preferred to one that half collapses. Each rival phase is clamped to the same plane, in the lowest of the orientations that fit it best. The polar phase has the film's named orientation, and is listed again in its own lowest one, which is the fair match for its rivals. Lattices are in the first one's axes. The orientations that are tried follow the pure phase's shape and symmetry, so with dopants or vacancies an untried one can lie lower. The other methods keep the main one's orientations, which needn't be their lowest, as the functionals differ in how far they favour a denser one. A phase that wasn't found may last in an orientation that fits less well. Two cells' levels are lined up by the mean electrostatic potential at their O atoms. There is no vibrational, surface or interface energy.", "known_errors": ["The checks against measurements give mean differences, for r²SCAN+rVV10 unless another method is named. Our marks were set beforehand. A value's is in brackets, and changes between compositions or stresses have to be within 50% of their size, with 80% going the right way.", "The polar phase's lattice constants, against measured ones of HfO2 with Ce, Y or Zr and of ZrO2: 0.6% off on 16 values (mark 1%). This met our marks.", "The HSE06 gap, against a film of Hf0.5Zr0.5O2: 6% too high on 1 value (mark 10%). This met our marks.", "The tetragonal phase's energy over the monoclinic's at 0 K, against the heats of that change in hot HfO2 and ZrO2: 28% too high on 2 values (mark 30%); the change is 98% off. This missed our marks.", "Whether the dopants with which one lab found a high remanent polarisation (Y, La, Sr, Ba, Nd, Sm and Er) favour polar over monoclinic HfO2, at 6.25%, more than those with a low one (Al, Ga, In, Mg, Co and Ni): 42 of 42 pairs go the right way. This met our marks. The order within either group wasn't tested.", "Which way HfO2's phases move with more Y, Sr, Ba, Mg or Ce, against experiment: 5 of 6 go the right way. This met our marks. The wrong one is Mg's.", "Other dopants weren't checked, nor the effects of vacancies or strain.", "VASP's r²SCAN+rVV10 differs by 6% on 23 energies (of 36 meV per formula unit on average).", "In undoped crystals, on 33 energies (of 47 meV per formula unit on average), the differences from the RPA are 6% for r²SCAN+rVV10, 33% for r²SCAN, 13% for PBEsol, 35% for LDA and 50% for HSE06.", "A doped cell's stress-free phases are searched twice, the second time harder. So a lower form may remain.", "Another quasi-random arrangement of the dopants changed 84 energies between phases by 24% on average, and 28 meV per formula unit at most."], "doubts": ["Some of these results are doubtful; see the notes after them."], "energy_over_the_polar_phase_meV_per_formula_unit": {"monoclinic (P2₁/c)": {"r²SCAN+rVV10": -22.0, "r²SCAN": -37.3, "PBEsol": -35.4, "LDA": -24.0, "HSE06": -41.3, "methods_agree_on_the_sign": "yes"}, "antipolar orthorhombic (Pbca)": {"r²SCAN+rVV10": -93.0, "r²SCAN": -87.6, "PBEsol": -86.5, "LDA": -91.2, "HSE06": -98.4, "methods_agree_on_the_sign": "yes"}, "non-polar orthorhombic (Pbcn)": {"r²SCAN+rVV10": 9.4, "r²SCAN": -33.6, "PBEsol": 8.6, "HSE06": -63.6, "methods_agree_on_the_sign": "no among these, but there is no value in LDA"}, "best-oriented polar": {"r²SCAN+rVV10": -62.9, "r²SCAN": -60.6, "PBEsol": -59.7, "LDA": -62.7, "HSE06": -72.0, "methods_agree_on_the_sign": "yes"}}, "lowest_of_these": {"r²SCAN+rVV10": "antipolar", "r²SCAN": "antipolar", "PBEsol": "antipolar", "LDA": "antipolar", "HSE06": "antipolar"}, "changes": {"from": "HfO2 with Ba on 3.12% of the cation sites and compensating vacancies on 1.56% of the O sites, as a (001) film at 0% biaxial strain", "the monoclinic (P2₁/c) phase's energy over that of the polar phase in the film's named orientation, in meV per formula unit": {"r²SCAN+rVV10": 2.3, "r²SCAN": 0.5, "PBEsol": 3.4, "LDA": 4.9, "HSE06": 0.9, "methods_agree_on_the_sign": "too close to tell"}, "the antipolar orthorhombic (Pbca) phase's energy over that of the polar phase in the film's named orientation, in meV per formula unit": {"r²SCAN+rVV10": -74.0, "r²SCAN": -71.2, "PBEsol": -70.3, "LDA": -74.2, "HSE06": -81.7, "methods_agree_on_the_sign": "yes"}, "the non-polar orthorhombic (Pbcn) phase's energy over that of the polar phase in the film's named orientation, in meV per formula unit": {"r²SCAN+rVV10": -76.4, "r²SCAN": -78.4, "PBEsol": -72.1, "HSE06": -79.8, "methods_agree_on_the_sign": "yes among these, but there is no value in LDA", "note": "The other case's record lists a doubt on this."}, "the best-oriented polar phase's energy over that of the polar phase in the film's named orientation, in meV per formula unit": {"r²SCAN+rVV10": -62.9, "r²SCAN": -60.6, "PBEsol": -59.7, "LDA": -62.7, "HSE06": -72.0, "methods_agree_on_the_sign": "yes"}, "the polar phase's gap, in eV": {"r²SCAN+rVV10": 0.09, "r²SCAN": 0.09, "PBEsol": 0.08, "LDA": 0.07, "HSE06": 0.11, "methods_agree_on_the_sign": "yes"}, "the polar phase's last filled and first empty levels, in eV": {"HSE06": [0.16, 0.26]}}, "phases": {"polar orthorhombic (Pca2₁)": {"search": "PET-MAD relaxed 17 starts, of which 17 kept this phase, and r²SCAN+rVV10 refined 1.", "r²SCAN+rVV10": {"a_b_c_A": [5.095, 4.869, 5.175], "angles_deg": [90.1, 90.2, 90.0], "volume_per_cation_site_A3": 32.09, "by_element": {"Ba": {"coordination": 6.8, "bond_A": 2.567, "bader_charge_e": 1.51}, "Hf": {"coordination": 6.7, "bond_A": 2.105, "bader_charge_e": 2.71}, "O": {"coordination": 3.3, "bond_A": 2.104, "bader_charge_e": -1.36}}, "mean_anion_shifts_from_fluorite_A": {"tetragonal_along_a": 0.337, "polar_along_c": 0.313, "antipolar_along_c": 0.318}, "mean_stress_in_the_plane_GPa": -15.1, "rms_shift_from_the_pure_phase_A": 0.15}, "r²SCAN": {"a_b_c_A": [5.111, 4.882, 5.189], "angles_deg": [90.1, 90.2, 90.0]}, "PBEsol": {"a_b_c_A": [5.091, 4.87, 5.176], "angles_deg": [90.1, 90.2, 90.0]}, "LDA": {"a_b_c_A": [5.046, 4.829, 5.133], "angles_deg": [90.1, 90.2, 90.0]}, "gap_eV": {"r²SCAN+rVV10": 4.59, "r²SCAN": 4.61, "PBEsol": 4.01, "LDA": 3.99, "HSE06": 5.69}, "lowest_sites_found": [{"what": "anion vacancy", "bonded_sites": ["Ba", "Hf", "Hf"], "nearest_dopant_A": 2.0}]}, "monoclinic (P2₁/c)": {"search": "PET-MAD relaxed 18 starts, of which 18 kept this phase, and r²SCAN+rVV10 refined 2.", "r²SCAN+rVV10": {"a_b_c_A": [5.095, 4.869, 5.382], "angles_deg": [97.4, 90.1, 90.0], "volume_per_cation_site_A3": 33.1, "by_element": {"Ba": {"coordination": 5.9, "bond_A": 2.529, "bader_charge_e": 1.52}, "Hf": {"coordination": 6.5, "bond_A": 2.098, "bader_charge_e": 2.71}, "O": {"coordination": 3.3, "bond_A": 2.098, "bader_charge_e": -1.35}}, "mean_stress_in_the_plane_GPa": -14.1}, "r²SCAN": {"a_b_c_A": [5.111, 4.882, 5.413], "angles_deg": [97.5, 90.1, 90.0]}, "PBEsol": {"a_b_c_A": [5.091, 4.87, 5.396], "angles_deg": [97.7, 90.1, 90.0]}, "LDA": {"a_b_c_A": [5.046, 4.829, 5.343], "angles_deg": [97.7, 90.1, 90.0]}, "gap_eV": {"r²SCAN+rVV10": 4.55, "r²SCAN": 4.58, "PBEsol": 3.95, "LDA": 3.9, "HSE06": 5.66}, "last_filled_and_first_empty_levels'_shifts_from_the_polar_phase_eV": {"HSE06": [-0.11, -0.14]}, "lowest_sites_found": [{"what": "anion vacancy", "bonded_sites": ["Ba", "Hf", "Hf"], "nearest_dopant_A": 2.0}]}, "antipolar orthorhombic (Pbca)": {"search": "PET-MAD relaxed 17 starts, of which 17 kept this phase, and r²SCAN+rVV10 refined 2.", "r²SCAN+rVV10": {"a_b_c_A": [5.095, 4.869, 5.289], "angles_deg": [89.8, 89.9, 90.0], "volume_per_cation_site_A3": 32.8, "by_element": {"Ba": {"coordination": 7.2, "bond_A": 2.61, "bader_charge_e": 1.53}, "Hf": {"coordination": 6.7, "bond_A": 2.123, "bader_charge_e": 2.72}, "O": {"coordination": 3.3, "bond_A": 2.122, "bader_charge_e": -1.36}}, "mean_stress_in_the_plane_GPa": -3.9}, "r²SCAN": {"a_b_c_A": [5.111, 4.882, 5.302], "angles_deg": [89.8, 89.9, 90.0]}, "PBEsol": {"a_b_c_A": [5.091, 4.87, 5.288], "angles_deg": [89.8, 89.9, 90.0]}, "LDA": {"a_b_c_A": [5.046, 4.829, 5.243], "angles_deg": [89.8, 89.8, 90.0]}, "gap_eV": {"r²SCAN+rVV10": 4.66, "r²SCAN": 4.68, "PBEsol": 4.09, "LDA": 4.05, "HSE06": 5.8}, "last_filled_and_first_empty_levels'_shifts_from_the_polar_phase_eV": {"HSE06": [-0.25, -0.13]}, "lowest_sites_found": [{"what": "anion vacancy", "bonded_sites": ["Ba", "Hf", "Hf"], "nearest_dopant_A": 2.0}]}, "tetragonal (P4₂/nmc)": {"search": "PET-MAD relaxed 19 starts, of which 6 kept this phase, and r²SCAN+rVV10 refined 2.", "not_found": "In r²SCAN+rVV10 it distorted past our own limits for counting it as that phase. It ended 0.36 Å rms from the pure tetragonal phase, with 6 atoms over 0.7 Å from its sites, and 30% of the way to the antipolar phase. That end lies at +48.8 meV per formula unit from the polar phase."}, "non-polar orthorhombic (Pbcn)": {"search": "PET-MAD relaxed 17 starts, of which 17 kept this phase, and r²SCAN+rVV10 refined 1.", "r²SCAN+rVV10": {"a_b_c_A": [5.095, 4.869, 5.787], "angles_deg": [90.0, 90.2, 90.0], "volume_per_cation_site_A3": 35.89, "by_element": {"Ba": {"coordination": 6.2, "bond_A": 2.575, "bader_charge_e": 1.54}, "Hf": {"coordination": 5.7, "bond_A": 2.065, "bader_charge_e": 2.72}, "O": {"coordination": 2.8, "bond_A": 2.066, "bader_charge_e": -1.36}}, "mean_stress_in_the_plane_GPa": -6.3}, "r²SCAN": {"a_b_c_A": [5.111, 4.882, 5.822], "angles_deg": [90.0, 90.2, 90.0]}, "PBEsol": {"a_b_c_A": [5.091, 4.87, 5.795], "angles_deg": [90.0, 90.1, 90.0]}, "gap_eV": {"r²SCAN+rVV10": 4.57, "r²SCAN": 4.54, "PBEsol": 4.01, "HSE06": 5.6}, "last_filled_and_first_empty_levels'_shifts_from_the_polar_phase_eV": {"HSE06": [-0.36, -0.44]}, "lowest_sites_found": [{"what": "anion vacancy", "bonded_sites": ["Ba", "Hf", "Hf"], "nearest_dopant_A": 2.0}]}, "best-oriented polar": {"search": "PET-MAD relaxed 17 starts, of which 17 kept this phase, and r²SCAN+rVV10 refined 1.", "r²SCAN+rVV10": {"a_b_c_A": [5.095, 4.869, 5.306], "angles_deg": [89.9, 90.2, 90.0], "volume_per_cation_site_A3": 32.91, "by_element": {"Ba": {"coordination": 6.8, "bond_A": 2.589, "bader_charge_e": 1.52}, "Hf": {"coordination": 6.6, "bond_A": 2.121, "bader_charge_e": 2.72}, "O": {"coordination": 3.3, "bond_A": 2.12, "bader_charge_e": -1.36}}, "mean_stress_in_the_plane_GPa": -4.8}, "r²SCAN": {"a_b_c_A": [5.111, 4.882, 5.322], "angles_deg": [89.9, 90.2, 90.0]}, "PBEsol": {"a_b_c_A": [5.091, 4.87, 5.304], "angles_deg": [89.9, 90.2, 90.0]}, "LDA": {"a_b_c_A": [5.046, 4.829, 5.258], "angles_deg": [89.9, 90.2, 90.0]}, "gap_eV": {"r²SCAN+rVV10": 4.6, "r²SCAN": 4.61, "PBEsol": 4.01, "LDA": 3.99, "HSE06": 5.69}, "last_filled_and_first_empty_levels'_shifts_from_the_polar_phase_eV": {"HSE06": [-0.14, -0.14]}}}, "r²SCAN+rVV10_structure_of_the_polar_phase": {"cell_A": [[10.19, 0.0, 0.0], [0.0, 9.737, 0.0], [-0.04, -0.013, 10.35]], "fractional_positions": {"Ba": "0.9932 0.9571 0.9931", "Hf": "0.0207 0.0121 0.4950; 0.9867 0.2392 0.2451; 0.9860 0.2410 0.7478; 0.0168 0.5201 0.0013; 0.0194 0.5080 0.4981; 0.9824 0.7398 0.2617; 0.9884 0.7347 0.7303; 0.2333 0.0156 0.2531; 0.2356 0.0140 0.7492; 0.2606 0.2363 0.9985; 0.2686 0.2415 0.4995; 0.2332 0.5133 0.2493; 0.2347 0.5104 0.7524; 0.2742 0.7435 0.9996; 0.2726 0.7433 0.5022; 0.5198 0.0150 0.9995; 0.5199 0.0144 0.4994; 0.4820 0.2414 0.2487; 0.4840 0.2412 0.7499; 0.5114 0.5061 0.0018; 0.5186 0.5109 0.5023; 0.4810 0.7437 0.2535; 0.4860 0.7423 0.7511; 0.7349 0.0174 0.2479; 0.7359 0.0162 0.7453; 0.7703 0.2436 0.9991; 0.7709 0.2417 0.4983; 0.7327 0.5083 0.2538; 0.7363 0.5096 0.7559; 0.7457 0.7358 0.0128; 0.7641 0.7424 0.5045", "O": "0.1314 0.1478 0.1272; 0.1246 0.1562 0.3751; 0.1293 0.1505 0.6202; 0.1286 0.1609 0.8658; 0.0638 0.4212 0.1809; 0.1888 0.4162 0.4326; 0.0658 0.4183 0.6825; 0.1871 0.4229 0.9393; 0.1246 0.6664 0.1238; 0.1241 0.6505 0.3765; 0.1344 0.6484 0.6215; 0.1164 0.6605 0.8732; 0.0584 0.9228 0.2412; 0.1977 0.9234 0.4535; 0.0610 0.9188 0.6974; 0.2128 0.9130 0.9251; 0.3814 0.1030 0.1215; 0.3738 0.1033 0.3741; 0.3825 0.1047 0.6235; 0.3758 0.1020 0.8729; 0.3131 0.3384 0.1867; 0.4391 0.3377 0.4356; 0.3156 0.3399 0.6835; 0.4334 0.3366 0.9327; 0.3782 0.6024 0.1273; 0.3723 0.6027 0.3759; 0.3826 0.6025 0.6266; 0.3702 0.6047 0.8753; 0.3140 0.8408 0.1851; 0.4411 0.8389 0.4337; 0.3180 0.8372 0.6850; 0.4547 0.8324 0.9407; 0.6283 0.1534 0.1229; 0.6229 0.1512 0.3726; 0.6309 0.1533 0.6226; 0.6205 0.1495 0.8743; 0.5636 0.4137 0.1842; 0.6870 0.4152 0.4341; 0.5679 0.4170 0.6888; 0.6868 0.4198 0.9378; 0.6227 0.6458 0.1321; 0.6202 0.6514 0.3784; 0.6330 0.6492 0.6304; 0.6172 0.6455 0.8785; 0.5700 0.9122 0.1804; 0.6909 0.9171 0.4338; 0.5663 0.9160 0.6831; 0.7100 0.9187 0.9355; 0.8723 0.1128 0.1287; 0.8745 0.1024 0.3735; 0.8817 0.1018 0.6197; 0.8630 0.1222 0.8633; 0.8179 0.3442 0.1814; 0.9375 0.3388 0.4290; 0.8154 0.3411 0.6771; 0.9303 0.3580 0.9213; 0.8740 0.6057 0.1251; 0.8693 0.6039 0.3770; 0.8793 0.5971 0.6244; 0.8733 0.6458 0.8813; 0.8205 0.8430 0.1781; 0.9420 0.8271 0.4566; 0.8159 0.8379 0.6895"}}, "notes_on_the_results": {"doubts": ["In LDA, the Pbcn phase relaxed to a structure nearer to the polar phase. It ended 0.14 Å rms from the pure polar phase, with 0 atoms over 0.7 Å from its sites, and 10% of the way to the antipolar phase."]}, "run_times": ["one phase's search with PET-MAD, and its r²SCAN+rVV10 relaxations in our DFT code, 5 runs (95 atoms): 402 to 1,576 s each on 4 vCPUs (AMD EPYC).", "one phase's search with PET-MAD, and its r²SCAN+rVV10 relaxations in our DFT code, 5 runs (95 atoms): 531 to 2,092 s each on 8 vCPUs (AMD EPYC).", "tighter r²SCAN+rVV10 relaxations of the phases in our DFT code, 6 runs (95 atoms): 55 to 237 s each on 8 vCPUs (AMD EPYC, Intel Xeon).", "one phase's r²SCAN+rVV10 relaxations in our DFT code as a clamped film, with starts and steps from PET-MAD, 6 runs (95 atoms): 154 to 304 s each on 8 vCPUs (AMD EPYC, Intel Xeon).", "r²SCAN+rVV10 single points in our DFT code, with a search for lower electronic states and Bader charges (95 atoms): 4,617 s on 8 vCPUs (Intel Xeon).", "the phases, bands and saddle relaxed again in r²SCAN, in our DFT code, with steps from PET-MAD (95 atoms): 2,399 s on 8 vCPUs (Intel Xeon).", "tighter r²SCAN relaxations of the phases in our DFT code (95 atoms): 1,069 s on 8 vCPUs (Intel Xeon).", "r²SCAN single points in our DFT code, with a search for lower electronic states (95 atoms): 2,107 s on 8 vCPUs (Intel Xeon).", "the phases, bands and saddle relaxed again in PBEsol, in our DFT code, with steps from PET-MAD (95 atoms): 2,036 s on 8 vCPUs (Intel Xeon).", "tighter PBEsol relaxations of the phases in our DFT code (95 atoms): 393 s on 8 vCPUs (Intel Xeon).", "PBEsol single points in our DFT code, with a search for lower electronic states (95 atoms): 762 s on 8 vCPUs (Intel Xeon).", "the phases, bands and saddle relaxed again in LDA, in our DFT code, with steps from PET-MAD (95 atoms): 1,716 s on 8 vCPUs (AMD EPYC).", "tighter LDA relaxations of the phases in our DFT code (95 atoms): 157 s on 8 vCPUs (AMD EPYC).", "LDA single points in our DFT code, with a search for lower electronic states (95 atoms): 252 s on 8 vCPUs (AMD EPYC).", "HSE06 single points in our DFT code, with a search for lower electronic states (95 atoms): 3,955 s on 16 vCPUs (AMD EPYC)."]}